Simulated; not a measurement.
{"formula": "GdFe3(BO3)4", "space_group": "P3_121", "property": "magnetic ordering temperature, exchange couplings and magnons", "method": {"name": "r²SCAN+U (U = 2.5 eV on Fe) fit to collinear orders' energies, with a classical Monte Carlo", "program": "The DFT code and UppASD 6.0.2", "known_error": "On oxides and fluorides with a U it was mostly too low, and came within a quarter of the measured ordering temperature for 7 of 9 in our first test but only 1 of 11 in a second, where it gave 0.1 to 2 times the measured one, and it was far too high for a ferromagnetic iodide."}, "notes": ["The couplings are from the energies of collinear orders, with the relaxed crystal held. 73 runs were made, in cells of up to 120 atoms. The k-meshes have 8 to 18 points.", "The magnons are from linear spin-wave theory without anisotropy.", "The Curie–Weiss temperature is much rougher than an ordering temperature, and can have the wrong sign where couplings compete.", "A coupling's neighbours are the number of such pairs that an atom of its first site has, on average.", "With a U the couplings and magnons may still be too strong. Classical spins order too low, which can hide that in the temperature.", "An element's sites are numbered as they come in the structure.", "The remaining notes are on the crystal's structure and ground state.", "In our tests on oxides, the gap in r²SCAN with a U missed measured ones by 0.5 eV on average, and was about as often too wide as too narrow.", "r²SCAN+U can choose the wrong magnetic order, or give one to a crystal that really has none."], "values": {"neel_temperature_K": 41, "mean_field_temperature_K": 71, "curie_weiss_temperature_K": -63, "model_keeps_the_order": true, "magnon_bandwidth_meV": 8.9, "fastest_magnon_speed_km_per_s": 0.86, "slowest_magnon_speed_km_per_s": 0.66, "mean_spins_with_what_they_induce_μB": {"Gd": 7.0, "Fe1": 5.0, "Fe2": 5.0}, "chief_couplings": [{"pair": "Fe1–Fe1", "distance_Å": 3.18, "neighbours": 2, "spins": "opposed", "J_meV": -6.08}, {"pair": "Fe1–Fe1", "distance_Å": 5.42, "neighbours": 2, "spins": "parallel", "J_meV": -0.15}, {"pair": "Fe2–Fe2", "distance_Å": 3.22, "neighbours": 2, "spins": "opposed", "J_meV": -6.97}, {"pair": "Fe2–Fe2", "distance_Å": 4.43, "neighbours": 1, "spins": "opposed", "J_meV": -0.43}, {"pair": "Fe2–Fe2", "distance_Å": 4.85, "neighbours": 2, "spins": "parallel", "J_meV": -0.61}, {"pair": "Fe2–Fe2", "distance_Å": 5.44, "neighbours": 2, "spins": "parallel", "J_meV": -0.11}, {"pair": "Fe2–Fe2", "distance_Å": 5.99, "neighbours": 2, "spins": "opposed", "J_meV": -0.78}, {"pair": "Fe2–Fe2", "distance_Å": 6.04, "neighbours": 1, "spins": "parallel", "J_meV": -0.11}, {"pair": "Fe2–Fe2", "distance_Å": 6.05, "neighbours": 1, "spins": "opposed", "J_meV": -0.99}, {"pair": "Gd–Fe2", "distance_Å": 3.7, "neighbours": 2, "spins": "parallel", "J_meV": 0.58}, {"pair": "Gd–Fe2", "distance_Å": 3.84, "neighbours": 2, "spins": "parallel", "J_meV": 0.15}, {"pair": "Gd–Fe2", "distance_Å": 4.33, "neighbours": 2, "spins": "opposed", "J_meV": -0.2}, {"pair": "Gd–Fe2", "distance_Å": 5.23, "neighbours": 2, "spins": "opposed", "J_meV": 0.05}, {"pair": "Gd–Fe2", "distance_Å": 5.73, "neighbours": 2, "spins": "opposed", "J_meV": -0.03}, {"pair": "Gd–Fe2", "distance_Å": 5.84, "neighbours": 2, "spins": "opposed", "J_meV": -0.03}, {"pair": "Gd–Fe1", "distance_Å": 3.78, "neighbours": 2, "spins": "parallel", "J_meV": 0.17}, {"pair": "Gd–Fe1", "distance_Å": 5.79, "neighbours": 2, "spins": "opposed", "J_meV": -0.02}, {"pair": "Fe1–Fe2", "distance_Å": 4.34, "neighbours": 2, "spins": "opposed", "J_meV": -0.3}, {"pair": "Fe1–Fe2", "distance_Å": 4.85, "neighbours": 2, "spins": "parallel", "J_meV": -1.23}, {"pair": "Fe1–Fe2", "distance_Å": 4.85, "neighbours": 2, "spins": "parallel", "J_meV": -1.18}, {"pair": "Fe1–Fe2", "distance_Å": 6.09, "neighbours": 2, "spins": "opposed", "J_meV": -1.55}, {"pair": "Fe1–Fe2", "distance_Å": 6.09, "neighbours": 2, "spins": "opposed", "J_meV": -1.26}, {"pair": "Fe1–Fe2", "distance_Å": 6.14, "neighbours": 2, "spins": "opposed", "J_meV": -2.6}, {"pair": "Fe1–Fe2", "distance_Å": 6.27, "neighbours": 2, "spins": "parallel", "J_meV": -0.28}, {"pair": "Fe1–Fe2", "distance_Å": 7.12, "neighbours": 2, "spins": "opposed", "J_meV": -0.06}, {"pair": "Fe1–Fe2", "distance_Å": 7.17, "neighbours": 2, "spins": "opposed", "J_meV": -0.07}, {"pair": "Fe1–Fe2", "distance_Å": 7.42, "neighbours": 2, "spins": "parallel", "J_meV": -0.08}, {"pair": "Fe1–Fe2", "distance_Å": 7.49, "neighbours": 2, "spins": "parallel", "J_meV": -0.08}]}, "structure": {"cell": {"a": 9.562, "c": 7.599}, "sites": [["Gd", "3a", 0.3339, 0, "1/3"], ["Fe", "3a", 0.8837, 0, "1/3"], ["Fe", "6c", 0.2122, 0.6637, 0.9897], ["B", "3b", 0.3318, 0, "5/6"], ["B", "3b", 0.7784, 0, "5/6"], ["B", "6c", 0.1236, 0.6749, 0.4868], ["O", "3b", 0.1879, 0, "5/6"], ["O", "3b", 0.922, 0, "5/6"], ["O", "6c", 0.0101, 0.535, 0.8532], ["O", "6c", 0.1207, 0.8151, 0.5133], ["O", "6c", 0.1448, 0.4748, 0.1584], ["O", "6c", 0.1462, 0.7846, 0.147], ["O", "6c", 0.2745, 0.6921, 0.4642]], "relaxed_in": "r²SCAN+U (U = 2.5 eV on Fe)", "starting_structure": "a measured one from the Crystallography Open Database"}, "measured": ["The measured magnetic order of its Fe atoms is antiferromagnetic, by antiferromagnetic resonance, on a single crystal, at low temperature (quoted by Fausti et al., arXiv:cond-mat/0604615, 2006).", "The measured Néel temperature of its Fe atoms is 37 K, by specific heat and spectroscopy, on a single crystal (quoted by Fausti et al., arXiv:cond-mat/0604615, 2006).", "A real order can be non-collinear, or repeat over a longer distance than any of the few arrangements that are calculated."], "ground_state": {"method": "r²SCAN+U", "program": "dft", "energy_above_hull_meV_per_atom": 9, "magnetic_order": "antiferromagnetic"}, "notes_on_the_results": {"notes": ["They are fitted to E = −Σ J e·e over pairs of unit vectors, so a positive J favours parallel spins. There are 41 couplings, out to 7.5 Å, which take in those of longer bonds. Of the couplings, 13 are too small to tell from none, and taken as none. The fit misses the energies by 0.02 meV per spin, where those energies span 18 meV per spin.", "All of one atom's couplings add up to: Gd +2.27, Fe1 +18.2, Fe2 +19.3 meV. In such a sum each counts as positive where it favours this order. In the model, parallel spins lie 18 meV per spin above this order, with the structure held.", "In the model this order is stable against every small turn, so no spiral, canting or other order lies lower.", "With the same couplings, quantum spins that all had one S would have mean-field and Curie–Weiss temperatures (S + 1)/S times as large as these classical ones. But the model's moments differ in size, and if the real spins do too, no such factor holds."]}, "run_times": {"this_property": ["r²SCAN+U single point, 73 runs (spin-polarised): from 14 s (60 atoms, 18 k-points) to 7.6 min (120 atoms, 12 k-points) on 16 vCPUs, summing to 1.8 h.", "UppASD, classical Heisenberg Monte Carlo temperature scan with the model's ground state and spin waves (24 spins and 306 couplings per cell, supercells of some thousands of spins): 27 s on 16 vCPUs (AMD EPYC).", "Together these used 28 vCPU-hours."]}}